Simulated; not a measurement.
{"formula": "Rb2OsCl4F2", "space_group": "I4/mmm", "property": "effective masses", "method": {"name": "r²SCAN+rVV10 without spin–orbit coupling or phonons, as the bare bands' conductivity masses, averaged over each edge's carriers at 300 K", "program": "The DFT code and BoltzTraP2 26.3.1"}, "notes": ["A carrier's mass is the harmonic mean over directions.", "The distance to the next band is the least at one k-point, among the states within 0.1 eV of the edge.", "Spin–orbit coupling on its heavy atoms can change the masses markedly.", "The moments are held in their order, which a real crystal may have lost at 300 K. Another order, even of nearly the same energy, can halve or double a heavy mass.", "Values are capped at 50 mₑ. A heavier mass is only rough, and the interpolation's noise can make it far too light.", "The remaining notes are on the crystal's structure and ground state.", "Without a U, the gap in r²SCAN+rVV10 of a compound with moments on an open d shell can be several times too narrow.", "With spin–orbit coupling a gap in r²SCAN+rVV10 is usually too narrow, so it needn't be nearer the real one than the gap without.", "The magnetic orders were compared without spin–orbit coupling, which is strong on Os, and can change which is lowest.", "r²SCAN+rVV10 can choose the wrong magnetic order, or give one to a crystal that really has none."], "caution": "Some of these results are doubtful; see the notes after them.", "structure": {"cell": {"a": 6.951, "c": 9.116}, "sites": [["Rb", "4d", 0, 0.5, 0.25], ["Os", "2a", 0, 0, 0], ["Cl", "8h", 0.2396, 0.2396, 0], ["F", "4e", 0, 0, 0.2094]], "relaxed_in": "r²SCAN+rVV10", "starting_structure": "a calculated one, made by putting other elements into a structure from the Materials Project or the Crystallography Open Database and relaxing it with the learned potential PET-OMat"}, "values": {"electron_mass_mₑ": 39, "electron_masses_by_direction_mₑ": {"in the ab plane": 30, "along c": "over 50"}, "electron_density_of_states_mass_mₑ": 20, "effective_density_of_conduction_states_at_300_K_per_cm3": 2.2e+21, "distance_to_the_next_conduction_band_of_its_spin_eV": 0.0, "hole_mass_mₑ": 2.3, "hole_masses_by_direction_mₑ": {"in the ab plane": 1.5, "along c": "over 50"}, "hole_density_of_states_mass_mₑ": 3.5, "effective_density_of_valence_states_at_300_K_per_cm3": 1.7e+20, "distance_to_the_next_valence_band_of_its_spin_eV": 0.49}, "ground_state": {"method": "r²SCAN+rVV10", "program": "dft", "energy_above_hull_meV_per_atom": 7, "magnetic_order": "antiferromagnetic"}, "notes_on_the_results": {"notes": ["Electrons: 29.8 mₑ in the ab plane and 100 along c, with a harmonic mean of 39.1. Their density-of-states mass, with all bands and valleys, is 19.5 mₑ. At the edge's own wavevector, the next band of its spin lies 0.07 eV higher. Among the states within 0.1 eV of the edge, that vertical distance falls to zero.", "Holes: 1.52 mₑ in the ab plane and 7700 along c, with a harmonic mean of 2.28. Their density-of-states mass, with all bands and valleys, is 3.53 mₑ. At the edge's own wavevector, the next band of its spin lies 0.50 eV lower. Among the states within 0.1 eV of the edge, that vertical distance falls to about 0.49 eV.", "The gap of these bands, 0.90 eV, is well under HSE06's, 2.17, so their edges may be other states than the real ones, or have other shapes.", "The magnetic cell is twice as large as the crystal's primitive cell. That folds the bands, so the next band can be the same one, brought from another wavevector.", "The remaining notes are on the crystal's structure and ground state.", "By the formula's charges, its Os has four 5d electrons, and in an octahedron spin–orbit coupling usually leaves such an ion with no moment (J = 0). So the real crystal may well have no moments on Os, and no order of them. In our tests K₂OsBr₆ and Ba₂YIrO₆ kept their moments even with the coupling, though both are really non-magnetic (Warzanowski et al., doi:10.1103/PhysRevB.108.125120, 2023; and Hammerath et al., arXiv:1707.06027, 2017)."], "on_the_method": {"known_error": "We have no test on magnets or on bands as narrow as its electrons', whose masses depend strongly on the functional, and whose real carriers often hop as small polarons."}}, "run_times": {"this_property": ["r²SCAN+rVV10 single point with band energies, 5 runs (18 atoms, 96 k-points, spin-polarised): from 13 s (bands at 20 k-points) to 87 s (bands at 320 k-points) on 16 vCPUs, summing to 3.5 min.", "BoltzTraP2, band interpolation and Boltzmann transport (18 atoms, 8 bands, 137 irreducible k-points): 4 s on 4 vCPUs (AMD EPYC).", "Together these used 56 vCPU-minutes."]}}